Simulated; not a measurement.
{"formula": "FePt2Be", "space_group": "P4/mmm", "property": "plasma frequency and Fermi velocity", "method": {"name": "r²SCAN", "program": "The DFT code and BoltzTraP2 26.3.1", "known_error": "In our tests on 28 metals, its plasma frequencies missed the measured ones by 13% in the median and were mostly too high, most of all in the magnets Fe and FeSn, at 1.7 and 2.6 times the measured."}, "notes": ["BoltzTraP2 interpolated the bands from 360 irreducible k-points. The sums over the Fermi surface are at 300 K, without spin–orbit coupling. The plasma frequency is Drude's, unscreened. All electrons are taken to have one mean free path λ, which isn't calculated. Correlations that make electrons heavier are left out.", "These are the figures of the magnetic order that is given, and can change much with that order.", "The remaining notes are on the crystal's structure and ground state.", "r²SCAN can give a metal moments that are too large, or that the real one lacks, and can choose the wrong order."], "structure": {"cell": {"a": 2.749, "c": 6.684}, "sites": [["Fe", "1a", 0, 0, 0], ["Pt", "2h", 0.5, 0.5, 0.2806], ["Be", "1b", 0, 0, 0.5]], "relaxed_in": "r²SCAN", "starting_structure": "a calculated one, made by putting other elements into a structure from the Materials Project or the Crystallography Open Database and relaxing it with the learned potential PET-OMat"}, "values": {"plasma_frequency_eV": 6.83, "rms_fermi_velocity_1e5_m_per_s": 8.17, "resistivity_times_mean_free_path_1e-16_ohm_m2": 9.59, "lowest_plasma_frequency_eV": 6.61, "highest_plasma_frequency_eV": 7.26, "resistivity_times_mean_free_path_along_best_axis_1e-16_ohm_m2": 9.53, "resistivity_times_mean_free_path_along_worst_axis_1e-16_ohm_m2": 9.62, "spin_polarisation_of_current_percent": 34}, "ground_state": {"method": "r²SCAN", "program": "dft", "energy_above_hull_meV_per_atom": 0, "magnetic_order": "ferromagnetic"}, "notes_on_the_results": {"notes": ["The plasma frequency is 6.61 eV in the ab plane and 7.26 along c, with a root mean square of 6.83.", "The resistivity times λ is 9.62 × 10⁻¹⁶ Ω m² in the ab plane and 9.53 along c, with a harmonic mean of 9.59.", "The mean plasma frequency is 5.58 eV for the majority spin and 3.94 eV for the minority spin, which add in squares. In these sums the two spins have 0.12 and 0.22 states per eV and atom, with root-mean-square velocities of 11.4 and 5.80 × 10⁵ m/s. With one relaxation time, the current's spin polarisation is 34%, in favour of the majority spin."]}, "run_times": {"this_property": ["r²SCAN single point with band energies, 3 runs (4 atoms, 4,624 k-points, spin-polarised): from 13 s (bands at 320 k-points) to 18 s (bands at 360 k-points) on 16 vCPUs, summing to 49 s.", "BoltzTraP2, band interpolation and Boltzmann transport, 2 runs (4 atoms, 11 bands): 23 s (147 irreducible k-points) and 33 s (360 irreducible k-points) on 4 vCPUs (Intel Xeon).", "Together these used 17 vCPU-minutes."]}}